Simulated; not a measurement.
{"formula": "CaMn7O12", "space_group": "Im-3", "property": "shifts of the vibrations at Γ with pressure", "method": {"name": "harmonic modes at Γ, from force constants by displacements in r²SCAN+U, in cells with 2% less and more volume, with the shape and atoms relaxed, in the same magnetic order", "program": "The DFT code, with our own scripts for the modes and their slopes", "known_error": "In our only test on a metal, Sb, the slope was nearly twice the measured one, while in 14 insulators without moments, half of 62 measured slopes, all under 10 cm⁻¹ per GPa, were met within 0.4."}, "notes": ["A Grüneisen parameter is −d ln ν/d ln V, and a slope is that times the frequency over the bulk modulus, both at zero pressure and 0 K.", "In our tests, two codes' Grüneisen parameters differed by up to 0.15 for lines above 170 cm⁻¹, and mostly by up to 0.4 for those from 90 to 150, and none under 90 was compared. For a line near 90 cm⁻¹ that pressure softens fast, they were −5.9 and −4.4.", "In our tests on 20 non-magnetic metals in r²SCAN, 1.5 times the k-points along each axis changed the highest line's Grüneisen parameter by 3% or less in 18, and by 10 and 14% in the other two.", "The k-points can move a metal's low modes far: in our tests a denser mesh raised one by half in one metal, and made a large imaginary one real in another.", "The remaining notes are on the crystal's structure and ground state.", "r²SCAN+U can choose the wrong magnetic order, or give one to a crystal that really has none."], "caution": "Some of these results are doubtful; see the notes after them.", "values": {"highest_mode_slope_cm-1_per_GPa": 4.7, "highest_mode_gruneisen_parameter": 1.57, "least_gruneisen_parameter_of_modes_from_50_cm-1": -0.1, "modes": [{"frequency_cm-1": 102, "symmetry": "Tu", "allowed_in": "infrared", "gruneisen_parameter": -0.1, "slope_cm-1_per_GPa": -0.1, "kinetic_energy_and_motion": "Mn 88%"}, {"frequency_cm-1": 139, "symmetry": "Tu", "allowed_in": "infrared", "gruneisen_parameter": 3.7, "slope_cm-1_per_GPa": 2.6, "kinetic_energy_and_motion": "Ca 72%, Mn 20%"}, {"frequency_cm-1": 186, "symmetry": "Tu", "allowed_in": "infrared", "gruneisen_parameter": 0.71, "slope_cm-1_per_GPa": 0.7, "kinetic_energy_and_motion": "Mn 62%, O 27%"}, {"frequency_cm-1": 187, "symmetry": "Tg", "allowed_in": "Raman", "gruneisen_parameter": 1.73, "slope_cm-1_per_GPa": 1.6, "kinetic_energy_and_motion": "O 100%"}, {"frequency_cm-1": 226, "symmetry": "Au", "allowed_in": "neither Raman nor infrared", "gruneisen_parameter": 0.34, "slope_cm-1_per_GPa": 0.4, "kinetic_energy_and_motion": "Mn 86%"}, {"frequency_cm-1": 227, "symmetry": "Eu", "allowed_in": "neither Raman nor infrared", "gruneisen_parameter": 0.63, "slope_cm-1_per_GPa": 0.7, "kinetic_energy_and_motion": "Mn 89%"}, {"frequency_cm-1": 244, "symmetry": "Tu", "allowed_in": "infrared", "gruneisen_parameter": 0.85, "slope_cm-1_per_GPa": 1.0, "kinetic_energy_and_motion": "Mn 69%, O 29%"}, {"frequency_cm-1": 302, "symmetry": "Tu", "allowed_in": "infrared", "gruneisen_parameter": 1.27, "slope_cm-1_per_GPa": 1.9, "kinetic_energy_and_motion": "O 52%, Mn 47%"}, {"frequency_cm-1": 303, "symmetry": "Eg", "allowed_in": "Raman", "gruneisen_parameter": 0.44, "slope_cm-1_per_GPa": 0.7, "kinetic_energy_and_motion": "O 100%"}, {"frequency_cm-1": 321, "symmetry": "Tg", "allowed_in": "Raman", "gruneisen_parameter": 3.1, "slope_cm-1_per_GPa": 5.0, "kinetic_energy_and_motion": "O 100%; stretches Mn–O"}, {"frequency_cm-1": 323, "symmetry": "Tu", "allowed_in": "infrared", "gruneisen_parameter": 0.87, "slope_cm-1_per_GPa": 1.4, "kinetic_energy_and_motion": "Mn 52%, O 48%"}, {"frequency_cm-1": 353, "symmetry": "Tg", "allowed_in": "Raman", "gruneisen_parameter": 3.09, "slope_cm-1_per_GPa": 5.5, "kinetic_energy_and_motion": "O 100%; stretches Mn–O"}, {"frequency_cm-1": 404, "symmetry": "Tu", "allowed_in": "infrared", "gruneisen_parameter": 1.38, "slope_cm-1_per_GPa": 2.8, "kinetic_energy_and_motion": "Mn 84%, O 16%"}, {"frequency_cm-1": 428, "symmetry": "Tu", "allowed_in": "infrared", "gruneisen_parameter": 1.21, "slope_cm-1_per_GPa": 2.6, "kinetic_energy_and_motion": "Mn 64%, O 32%"}, {"frequency_cm-1": 429, "symmetry": "Ag", "allowed_in": "Raman", "gruneisen_parameter": 0.74, "slope_cm-1_per_GPa": 1.6, "kinetic_energy_and_motion": "O 100%"}, {"frequency_cm-1": 492, "symmetry": "Tg", "allowed_in": "Raman", "gruneisen_parameter": 1.41, "slope_cm-1_per_GPa": 3.5, "kinetic_energy_and_motion": "O 100%; stretches Mn–O"}, {"frequency_cm-1": 505, "symmetry": "Tu", "allowed_in": "infrared", "gruneisen_parameter": 1.82, "slope_cm-1_per_GPa": 4.6, "kinetic_energy_and_motion": "O 80%, Mn 19%; stretches Mn–O"}, {"frequency_cm-1": 507, "symmetry": "Ag", "allowed_in": "Raman", "gruneisen_parameter": 1.12, "slope_cm-1_per_GPa": 2.9, "kinetic_energy_and_motion": "O 100%; stretches Mn–O"}, {"frequency_cm-1": 516, "symmetry": "Au", "allowed_in": "neither Raman nor infrared", "gruneisen_parameter": 2.46, "slope_cm-1_per_GPa": 6.4, "kinetic_energy_and_motion": "O 86%; stretches Mn–O"}, {"frequency_cm-1": 540, "symmetry": "Eu", "allowed_in": "neither Raman nor infrared", "gruneisen_parameter": 2.3, "slope_cm-1_per_GPa": 6.2, "kinetic_energy_and_motion": "O 89%; stretches Mn–O"}, {"frequency_cm-1": 548, "symmetry": "Tu", "allowed_in": "infrared", "gruneisen_parameter": 1.31, "slope_cm-1_per_GPa": 3.6, "kinetic_energy_and_motion": "O 77%, Mn 23%; stretches Mn–O"}, {"frequency_cm-1": 578, "symmetry": "Eg", "allowed_in": "Raman", "gruneisen_parameter": 1.12, "slope_cm-1_per_GPa": 3.2, "kinetic_energy_and_motion": "O 100%; stretches Mn–O"}, {"frequency_cm-1": 592, "symmetry": "Tu", "allowed_in": "infrared", "gruneisen_parameter": 1.57, "slope_cm-1_per_GPa": 4.7, "kinetic_energy_and_motion": "O 89%; stretches Mn–O"}], "bulk_modulus_GPa": 199}, "measured": ["Measured on CaMn7O12 (rhombohedral quadruple perovskite, R-3): bulk modulus 190 GPa (single crystal, 300 K, high-pressure single-crystal XRD)."], "structure": {"cell": {"a": 7.388}, "sites": [["Ca", "2a", 0, 0, 0], ["Mn", "6b", 0, 0.5, 0.5], ["Mn", "8c", 0.25, 0.25, 0.25], ["O", "24g", 0, 0.1783, 0.309]], "relaxed_in": "r²SCAN+U (U = 1.7 eV on Mn)", "starting_structure": "a calculated one from the Materials Project"}, "ground_state": {"method": "r²SCAN+U", "program": "dft", "energy_above_hull_meV_per_atom": 0, "magnetic_order": "ferromagnetic", "kind_of_order_is_decided_in_this_method": false}, "notes_on_the_results": {"notes": ["If it's really a metal, free electrons largely hide the infrared lines.", "A separate calculation of its harmonic spectrum, by frozen waves, found no imaginary mode at its own wavevectors.", "The remaining notes are on the crystal's structure and ground state.", "The Mn ions lie on a symmetry axis and, by a rough count from the net moment, may have their d level partly filled, and no run started from a Jahn–Teller distortion that alternates from ion to ion. So r²SCAN+U could have missed a gap that needs such a distortion, or an order of the orbitals or charges.", "The ground state's Fermi level lies about 1.0 eV above a gap of about 0.5 eV, with 3 electrons between them for every 20 atoms.", "The crystal comes out as a metal with its U, which suits insulators: a U favours moments, and an order of charges or orbitals that would open a gap can be missed."]}, "run_times": {"this_property": ["r²SCAN+U relaxation in a fixed cell, 3 runs (20 atoms, 8×8×8 k-mesh, spin-polarised): from 21 s (3 steps) to 34 s (4 steps) on 16 vCPUs (AMD EPYC), summing to 79 s.", "r²SCAN+U finite-difference Γ-point phonons with their ground state, 3 runs (20 atoms, 8×8×8 k-mesh, spin-polarised): 8.0 to 13 min each on 16 vCPUs (AMD EPYC), summing to 29 min.", "Together these used 8.1 vCPU-hours."]}}